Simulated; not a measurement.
{"formula": "Ba2SrSn2As4", "space_group": "C2/m", "property": "plasma frequency and Fermi velocity", "method": {"name": "r²SCAN+rVV10", "program": "The DFT code and BoltzTraP2 26.3.1", "known_error": "In our tests on 28 metals, its plasma frequencies missed the measured ones by 13% in the median and were mostly too high, most of all in the magnets Fe and FeSn, at 1.7 and 2.6 times the measured."}, "notes": ["BoltzTraP2 interpolated the bands from 1700 irreducible k-points. The sums over the Fermi surface are at 300 K, without spin–orbit coupling. The plasma frequency is Drude's, unscreened. All electrons are taken to have one mean free path λ, which isn't calculated. Correlations that make electrons heavier are left out."], "caution": "Some of these results are doubtful; see the notes after them.", "values": {"plasma_frequency_eV": 2.91, "rms_fermi_velocity_1e5_m_per_s": 9.04, "resistivity_times_mean_free_path_1e-16_ohm_m2": 52.9, "lowest_plasma_frequency_eV": 0.29, "highest_plasma_frequency_eV": 4.9, "resistivity_times_mean_free_path_along_best_axis_1e-16_ohm_m2": 18.7, "resistivity_times_mean_free_path_along_worst_axis_1e-16_ohm_m2": null}, "structure": {"cell": {"a": 15.975, "b": 4.901, "c": 7.384, "beta": 107.54}, "sites": [["Ba", "4i", 0.1334, 0, 0.5709], ["Sr", "2a", 0, 0, 0], ["Sn", "4i", 0.3313, 0, 0.982], ["As", "4i", 0.2106, 0, 0.1907], ["As", "4i", 0.4765, 0, 0.2764]], "relaxed_in": "r²SCAN+rVV10", "starting_structure": "a calculated one from the Alexandria database"}, "ground_state": {"method": "r²SCAN+rVV10", "program": "dft", "energy_above_hull_meV_per_atom": 115, "magnetic_order": "none"}, "notes_on_the_results": {"notes": ["The plasma frequency is 4.90 eV along b, 1.14 at 25° from [101] and 0.29 at 17° from [10−1], with a root mean square of 2.91. On their own k-mesh, these sums have 0.12 states per eV and atom at the Fermi level.", "The resistivity times λ is 18.7 × 10⁻¹⁶ Ω m² along b, 345 at 25° from [101] and 4900 at 17° from [10−1], with a harmonic mean of 52.9. A product of over 999 isn't given as a value, since it is only rough, and the k-mesh's noise can make it far too low.", "Its free electrons move almost only along one direction. Such a metal often opens a gap by a Peierls distortion, which needs a larger cell or less symmetry than the relaxation allows."]}, "run_times": {"this_property": ["r²SCAN+rVV10 single point with band energies, 7 runs (9 atoms, 160 k-points): from 11 s (bands at 320 k-points) to 79 s (bands at 1,700 k-points) on 16 vCPUs, summing to 2.9 min.", "BoltzTraP2, band interpolation and Boltzmann transport, 4 runs (9 atoms, 3 bands): from 4 s (88 irreducible k-points) to 21 s (1,700 irreducible k-points) on 4 vCPUs (AMD EPYC), summing to 34 s.", "Together these used 49 vCPU-minutes."]}}